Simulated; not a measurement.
{"formula": "AgCuCdSiS4", "space_group": "I-4", "property": "point defect", "of": {"defect": "Si vacancy"}, "method": {"name": "r²SCAN supercell at one k-point, searched from several starting structures in PBEsol, corrected for its size, and set against HSE06's band edges", "program": "VASP 6.6.1, with our DFT code for the band edges and the permittivity, our DFT code for the search for higher spins, and pydefect 0.10.1 for the correction", "known_error": "This sort of defect wasn't checked systematically, but donors' levels deeper than 0.1 eV were 0.4 eV from measured ones on average, and anion vacancies' 0.6 eV; formation energies were 0.5 eV off for Schottky and Frenkel pairs, nearly all in halides, and a like calculation of neutral oxygen vacancies was 0.8 eV off."}, "notes": ["Charges from +4 to −4 were calculated, in a supercell of 48 atoms whose images lie 10.3 Å apart. There, at one mean-value k-point, away from Γ, VASP relaxed 57 defect structures with PBEsol, and then, with r²SCAN, the best at each charge that the defect held. A relaxation stops, often at its first step in the second functional, once it is predicted to gain under 4 meV more in the first or 8 meV in the second, and that gain is counted. One that runs out of steps may have up to 50 meV left. The size correction (after Kumagai and Oba) uses a static permittivity of 8.5 to 9.9 by axis.", "The remaining notes are on the crystal's structure and ground state.", "r²SCAN puts Cu's and Ag's filled d levels too high, so such a compound's gap is typically 0.6 to 1.1 eV too narrow, and can close."], "caution": "Some of these results are doubtful; see the notes after them.", "structure": {"cell": {"a": 5.555, "c": 10.663}, "sites": [["Ag", "2a", 0, 0, 0], ["Cu", "2b", 0, 0, 0.5], ["Cd", "2c", 0, 0.5, 0.25], ["Si", "2d", 0, 0.5, 0.75], ["S", "8g", 0.1992, 0.2644, 0.6291]], "relaxed_in": "r²SCAN", "starting_structure": "a calculated one from the Open Quantum Materials Database"}, "values": {"host_band_gap_eV": 2.12, "stable_charges": null, "transition_levels": [{"charges": "+2/0", "above_valence_band_eV": null, "below_conduction_band_eV": null}, {"charges": "0/-1", "above_valence_band_eV": null, "below_conduction_band_eV": null}, {"charges": "-1/-2", "above_valence_band_eV": null, "below_conduction_band_eV": null}, {"charges": "-2/-3", "above_valence_band_eV": null, "below_conduction_band_eV": null}], "formation_energy_with_fermi_level_at_valence_band_top_eV": {"+2": 2.24, "+1": 3.05, "0": null, "-1": null, "-2": null, "-3": null, "-4": null}, "formation_energy_with_fermi_level_in_mid_gap_eV": null, "growth_for_these_energies": {"favours_the_defect": "most", "chemical_potentials_from_elements_at_0_K_eV": {"Si": -1.47}, "in_equilibrium_with": ["the phases into which the crystal would decompose, in its place", "solid Cu₂CdSiS₄ from the Materials Project", "solid CdS from the Materials Project", "solid Cd₄SiS₆ from the Materials Project", "solid Cu₃SiS₄ from Alexandria"]}, "opposite_growth": {"chemical_potentials_from_elements_at_0_K_eV": {"Si": -0.95}, "in_equilibrium_with": ["the phases into which the crystal would decompose, in its place", "elemental Ag", "solid Ag₂CdSiS₄ (structure by analogy)", "solid SiS₂ from the Materials Project", "solid Cd₂SiS₄ from Alexandria"], "adds_to_formation_energy_eV": 0.52}, "unpaired_electrons": {"+2": 0, "0": null, "-1": null, "-2": null, "-3": null}}, "ground_state": {"method": "r²SCAN", "program": "our DFT code", "energy_above_hull_meV_per_atom": 11, "magnetic_order": "none"}, "notes_on_the_results": {"notes": ["Aligned by the mean electrostatic potential, HSE06's valence-band top lies 0.68 eV below r²SCAN's, and its conduction-band bottom 0.17 eV above r²SCAN's, whose gap is 1.27 eV with the supercell's settings. Unless it is said below, a deep level stays put while those edges move, so its depth changes by that edge's shift.", "At a charge of −3, with one unpaired electron and 62% of the atoms' spin on three S and three Cu, its 4 nearest S (at first 2.14 Å away) move by under 0.05 Å on average. At a charge of −2, with two unpaired electrons and 73% of the atoms' spin on four S and four Cu, its 4 nearest S (at first 2.14 Å away) move by under 0.05 Å on average. At a charge of −1, with one unpaired electron and 76% of the atoms' spin on four S and four Cu, its 4 nearest S (at first 2.14 Å away) move by under 0.05 Å on average. At a charge of 0, with two unpaired electrons and 58% of the atoms' spin on two S and two Cu, one S atom nearby moves 1.1 Å towards the site, and then has 1 S at 2.12 Å, 1 Ag at 2.48 Å and 1 Cd at 2.58 Å. At a charge of +2, one S atom nearby moves 2.1 Å, into the empty site, and then has 3 S at 2.11 to 2.15 Å.", "These energies put the crystal 11 meV per atom above its competing phases of other formulas, which is within the functional's error, so it is taken as level with them, which narrows the chemical potentials' range or fixes them.", "Where a closed shell's last filled and first empty orbitals lay close in energy and were at least partly localised, our DFT code relaxed it in r²SCAN both without spin and as a triplet. For the charge of 0, where they lay 0.08 eV apart, the triplet was then relaxed in VASP too, and there it lies 0.21 eV lower than the closed shell, and so takes its place. No state with opposed spins and no net moment was sought.", "At a charge of −2 or above, the vacancy's holes can bond the anions around it in many ways. So further starting structures brought those anions together, or moved one towards the empty site. The most promising new structures, if any, were also relaxed in r²SCAN, and count where it finds them clearly lower. A still lower one isn't ruled out. The spin isn't settled, since with no unpaired electrons the charge of −2 lies only about 0.08 eV higher than with two.", "This method gives each carrier all of its band edge's move from r²SCAN to HSE06, or none of it, though a carrier may really take a part. Carriers that several atoms near the defect share are given none, which may leave the calculated state too low at a charge of +4, +3, 0, −1, −2 and −3. Carriers in a wide orbital are given all of it, which raises the calculated state by 1.4 eV at a charge of +4 and 0.7 eV at +3, and may be too much. So the energy at a charge of +4, +3, 0, −1, −2 or −3 turns on that, and isn't settled. That leaves the list of stable charges, the formation energy in mid-gap and the levels (+2/0), (0/−1), (−1/−2) and (−2/−3) unsettled.", "The closed shell at a charge of −4 didn't come out stable, but may be, since in r²SCAN the size correction and the valence-band top's move to HSE06's come to over two thirds of its level's height.", "The size correction reaches 4.0 eV, so the energy at a charge of −3 and −4 is less sure. Each charge's spin was chosen at a k-point that splits degenerate levels, and in PBEsol unless another came close there or a triplet was run as above, so a higher one may be the true one. At a charge of +2 it has in effect become S on Si's site beside a vacancy of S. No barrier to that change was calculated, so a plain vacancy may persist, with other levels. Only the nearest neighbours are listed, so longer bonds may be left out.", "Separate calculations, on this crystal or similar ones, suggest that, at a charge of 0, −1, −2, −3 or −4, the vacancy may have a lower structure than this search found, in which an atom of another element has left its own site for the empty one. So the values that this is estimated to change most aren't given, and others may be off by some tenths of an eV. The other values and notes are for the structures that were found, which may persist behind a barrier that wasn't calculated."]}, "run_times": {"this_property": ["Our DFT code, r²SCAN single point (8 atoms, 4×4×4 k-mesh): 8 s on 4 vCPUs (AMD EPYC).", "Our DFT code, HSE06 single point with band energies (8 atoms, 5×5×5 k-mesh, bands at 1 k-point): 57 s on 16 vCPUs (AMD EPYC).", "Our DFT code, r²SCAN single point with band energies (8 atoms, 128 k-points, bands at 4 k-points): 10 s on 4 vCPUs (AMD EPYC).", "Our DFT code, r²SCAN DFPT Γ-point phonons, permittivity and Born charges with their ground state (8 atoms, 128 k-points, further k-points of its own for the field's response): 43 s on 16 vCPUs (AMD EPYC).", "pydefect, finite-size charge corrections, 63 runs: 2 to 4 s each on 4 vCPUs, summing to 2.7 min.", "Our DFT code, r²SCAN relaxation of a supercell's atoms, to compare its spins, 2 runs (47 atoms, 1 k-point, 8 steps): 2.2 min and 3.7 min (spin-polarised) on 4 vCPUs (Intel Xeon).", "Its runs, timed or not, include those on the perfect crystal, and any on an element, but not those behind its hull of competing phases."]}}